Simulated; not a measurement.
{"formula": "SrBi2Nb2O9", "space_group": "Cmc2_1", "property": "the optical frequencies, with the atoms that move in each", "method": {"name": "lattice dynamics at Γ, starting from the crystal as relaxed in revTPSS", "program": "VASP 6.6.1", "run_in": "revTPSS", "as_run": ["VASP calculated the vibrations at Γ from displacements in revTPSS, for the relaxed crystal."], "in_general": "The harmonic frequencies at the zone centre of the primitive cell are calculated in the ground state's own method and magnetic order, for a metal or an insulator. They leave out the longitudinal shift, anharmonicity and the rest of the zone, so they can't show that a crystal is stable. Against 15 or more crystals' measurements, r²SCAN's and HSE06's highest frequency was typically 2 or 3% off, more if soft. Our DFT code gives the force constants, or VASP the forces on displaced atoms, from which our own scripts take them. The scripts impose the crystal's symmetry and the acoustic sum rule, and find the modes."}, "notes": ["VASP calculated the vibrations at Γ from displacements in revTPSS, for the relaxed crystal."], "structure": {"cell": {"a": 24.857, "b": 5.579, "c": 5.578}, "sites": [["Sr", "4a", 0, 0.2495, 0], ["Bi", "8b", 0.1997, 0.2196, 0.062], ["Nb", "8b", 0.0843, 0.2504, 0.4951], ["O", "4a", 0, 0.2977, 0.4657], ["O", "8b", 0.068, 0.0194, 0.7404], ["O", "8b", 0.0857, 0.4717, 0.1966], ["O", "8b", 0.1582, 0.182, 0.4642], ["O", "8b", 0.2486, 0.4868, 0.2795]], "relaxed_in": "revTPSS", "starting_structure": "a calculated one from the Materials Project"}, "values": {"lowest_optical_vibration_at_Γ_in_cm⁻¹": 38, "highest_vibration_at_Γ_without_the_longitudinal_shift_in_cm⁻¹": 867}, "notes_on_the_results": {"notes": ["Optical vibrations at Γ in cm⁻¹, each with the element that has the largest share of its kinetic energy: 38 (53% Bi), 45 (86% Bi), 46 (50% Bi), 49 (50% Bi), 70 (82% Bi), 75 (96% Bi), 78 (83% Bi), 78 (80% Bi), 93 (61% O), 96 (57% O), 98 (78% Bi), 103 (58% Nb), 119 (48% Nb), 121 (66% O), 124 (57% Bi), 133 (71% Sr), 133 (84% Sr), 143 (79% Bi), 143 (54% Nb), 143 (52% O), 149 (67% Sr), 150 (78% Bi), 158 (54% Sr), 162 (81% O), 165 (43% O), 175 (46% O), 176 (58% Sr), 187 (70% O), 196 (73% O), 200 (69% O), 212 (68% O), 216 (90% O), 219 (79% O), 223 (63% O), 224 (82% O), 240 (84% O), 240 (92% O), 250 (88% O), 253 (86% O), 255 (96% O), 266 (60% O), 269 (92% O), 271 (84% O), 297 (97% O), 300 (94% O), 307 (49% Nb), 308 (98% O), 319 (97% O), 321 (60% O), 323 (51% Nb), 328 (71% Nb), 341 (78% O), 351 (98% O), 351 (56% Nb), 352 (95% O), 387 (98% O), 407 (100% O), 409 (93% O), 411 (87% O), 420 (90% O), 428 (97% O), 433 (99% O), 437 (90% O), 438 (97% O), 442 (90% O), 471 (99% O), 496 (96% O), 521 (97% O), 549 (98% O), 559 (98% O), 563 (99% O), 575 (98% O), 595 (92% O), 614 (87% O), 617 (89% O), 617 (87% O), 624 (87% O), 719 (97% O), 762 (87% O), 867 (99% O), 867 (99% O). In a polar crystal these are the transverse frequencies.", "Each element's frequency in cm⁻¹, if one of its atoms moved in every primitive cell, all in step, with the other atoms held, as a root mean square over sites and directions: Sr 151, Bi 115, Nb 282 and O 421. The root mean square of all the frequencies at Γ, with the three acoustic ones as zero, is 359 cm⁻¹."]}, "run_times": {"this_calculation": ["VASP, revTPSS forces in one displaced cell for Γ phonons, 44 runs (28 atoms, 48 k-points): 7.8 to 17 min each on 16 vCPUs, summing to 8.6 h."]}}